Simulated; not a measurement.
{"formula": "CaWO4", "space_group": "P2_1/c", "property": "spin–orbit splittings at the band edges", "method": {"name": "r²SCAN with spin–orbit coupling", "program": "dft", "known_error": "In our tests on 11 semiconductors with no atom heavier than tellurium, r²SCAN's split-off energies were typically 5% under the measured ones (in Carrier and Wei, arXiv:cond-mat/0403409), while its gaps are usually too narrow, and its spin splittings have had only one test against measurement (Sakano et al., arXiv:1205.3005)."}, "notes": ["The bands, and so the gap, were made self-consistent with spin–orbit coupling, with no atom moved.", "The crystal has an inversion, which with time reversal keeps every level twofold, so no band's spins are split.", "The remaining notes are on the crystal's structure and ground state.", "The gap in r²SCAN is typically 20 to 30% too narrow, by our tests."], "caution": "The crystal's structure or ground state is in some doubt; see the notes after the results.", "values": {"r²SCAN_gap_without_the_coupling_eV": 1.7, "r²SCAN_gap_with_the_coupling_eV": 1.69, "valence_top_at": "Γ", "conduction_bottom_at": "Γ", "valence_spin_splitting_meV": 0, "valence_spin_splitting_coefficient_α_eV_Å": 0, "conduction_spin_splitting_meV": 0, "conduction_spin_splitting_coefficient_α_eV_Å": 0}, "structure": {"cell": {"a": 5.855, "b": 4.983, "c": 5.572, "beta": 108.23}, "sites": [["Ca", "2a", 0, 0, 0], ["W", "2d", 0.5, 0, 0.5], ["O", "4e", 0.1941, 0.1431, 0.4031], ["O", "4e", 0.3954, 0.7207, 0.6969]], "relaxed_in": "r²SCAN", "starting_structure": "a calculated one from the Alexandria database"}, "ground_state": {"method": "r²SCAN", "program": "dft", "energy_above_hull_meV_per_atom": 141, "magnetic_order": "none"}, "notes_on_the_results": {"notes": ["Without the coupling, neither edge is a threefold level that lies clear of the other bands, so no split-off energy is given.", "The remaining notes are on the crystal's structure and ground state.", "The crystal lies 141 meV per atom above another structure of this formula, a measured one (COD 9009627) in space group I4_1/a."]}, "run_times": {"this_property": ["r²SCAN+SOC single point with band energies (12 atoms, 60 k-points, with a search for the band edges over many further k-points): 8 s on 16 vCPUs (AMD EPYC)."]}}